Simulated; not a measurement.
{"formula": "ZnTi4N2S", "space_group": "P-6m2", "property": "Bader charges", "method": {"name": "r²SCAN, with Bader's analysis of the density", "program": "our DFT code", "known_error": "In our tests on over 100 crystals, our DFT code's and VASP's mean charges of an element differed by 0.01 e in the median, and by about 0.3 e at most, in perchlorates, where our DFT code's match a calculation with all the electrons."}, "notes": ["Sites are numbered by element in the order of the structure's list, and are given only where an element's atoms differ by 0.05 e or more.", "A Bader charge is not an oxidation state: in a salt it's usually smaller, and in an alloy it also counts how the atoms share the space.", "Our own script averages the atoms' charges, and gives any maximum of the density on a bond between two like atoms of a non-metal or metalloid to those atoms.", "Electrons between the atoms, as in an electride, count as an atom's unless the density has a maximum there."], "structure": {"cell": {"a": 3.092, "c": 12.139}, "sites": [["Zn", "1a", 0, 0, 0], ["Ti", "2g", 0, 0, 0.3603], ["Ti", "2h", "1/3", "2/3", 0.1786], ["N", "2i", "2/3", "1/3", 0.2653], ["S", "1d", "1/3", "2/3", 0.5]], "relaxed_in": "r²SCAN", "starting_structure": "a calculated one from the Open Quantum Materials Database"}, "values": {"mean_charges_e": {"Zn": -0.95, "Ti": 1.53, "N": -1.92, "S": -1.34}, "charges_of_unlike_sites_e": {"Ti1": 1.6, "Ti2": 1.47}, "mean_basin_volumes_Å3": {"Zn": 21.4, "Ti": 9.4, "N": 11.7, "S": 17.9}}, "ground_state": {"method": "r²SCAN", "program": "our DFT code", "energy_above_hull_meV_per_atom": 58, "magnetic_order": "none"}, "run_times": {"this_property": ["Our DFT code, r²SCAN single point with Bader charges (8 atoms, 1,024 k-points): 25 s on 4 vCPUs (AMD EPYC)."]}}